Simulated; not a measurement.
{"title": "SiH₂Cl* → SiHCl* + H*, at the two atoms of one dimer (Si–SiH₂Cl and Si–Cl) on Si(001)-2×1, with one Ge atom in the nearest like top site that isn't bonded to the site", "sort": "decomposition of an adsorbed fragment", "process": "epitaxy on Si from the vapour, or its doping, pretreatment or contamination", "equation": "SiH₂Cl* → SiHCl* + H*", "surface": "Si(001)-2×1, with one Ge atom in the nearest like top site that isn't bonded to the site: rows of dimers, eight to a cell. It is clean but for the reacting site. The site is the two atoms of one dimer (Si and Si), of which the first bears SiH₂Cl and the second Cl. In the equation, * marks a group on the surface.", "series": [{"series": "decomposition of an adsorbed fragment, as a guest atom changes (reaction: SiH₂Cl* → SiHCl* + H*; crystal: Si; face: (001)-2×1; cover of the other sites: none; other atom's group: Cl; at the two atoms of one dimer (Si–SiH₂Cl and Si–Cl))", "what_changes": "a guest atom", "here": "with one Ge atom in the nearest like top site that isn't bonded to the site"}, {"series": "decomposition of an adsorbed fragment, as the reaction changes (crystal: Si; face: (001)-2×1; cover of the other sites: none; other atom's group: Cl; a guest atom: with one Ge atom in the nearest like top site that isn't bonded to the site; at the two atoms of one dimer (Si–SiH₂Cl and Si–Cl))", "what_changes": "the reaction", "here": "SiH₂Cl* → SiHCl* + H*"}], "method": {"slab": "The slab has 7 atomic layers, and was built at the bulk's r²SCAN+rVV10 lattice constants. Its lowest two layers are held, as is the underside's ending of H. The top's reconstruction and cover were chosen, and weren't tested against others. For this record DFT relaxed all but the 64 held atoms of the slab's 149 (GeSi₁₁₂H₃₄Cl₂), in a periodic cell of 15.37 by 15.37 Å at 90° (2.36 nm²) that is 25 Å high.", "dft": "Plane-wave PAW DFT in our DFT code, with a cutoff of 510 eV (around which the plane waves fade out), the single k-point (0.25, 0.25), Gaussian smearing of 0.02 eV and a dipole correction. Structures were converged on r²SCAN+rVV10's own forces, to 0.03 eV/Å unless a doubt says otherwise, by our optimiser, in which a learned potential only chooses the next point. Each energy is then a single point with a search for lower electronic states, magnetic ones included. The values in HSE06-D3(BJ), rev-vdW-DF2 and RPBE are such single points on r²SCAN+rVV10's structures, and not those methods' own minima or saddles. RPBE has no dispersion term, so can put a state that dispersion binds, as it does a large adsorbed molecule, far too high.", "search": "Paths were searched with the potential PET-MAD (PET-MAD-S 1.6, learned from r²SCAN without spin), with D3(BJ) added. From 13 choices of reacting atoms it relaxed 103 poses with the bonds half made, tried to climb from 16 of them to saddles, and drove the bonds from 10 other starts, and found 11 paths, repeats included. The choices were of these sorts: the group's H moves to a surface Ge atom that is two bonds from its site, and its Si atom bonds to a surface Si atom that is bonded to its site; the group's H moves to a surface Ge atom that is two bonds from its site, and its Si atom bonds to a surface Si atom that is two bonds from its site; the group's H moves to a surface Ge atom that is two bonds from its site, and its Si atom bonds to a surface Si atom that is three or more bonds from its site; the group's H moves to a surface Si atom that is two bonds from its site, and its Si atom bonds to a surface Si atom that is bonded to its site; the group's H moves to a surface Si atom that is two bonds from its site, and its Si atom bonds to a surface Ge atom that is two bonds from its site; the group's H moves to a surface Si atom that is two bonds from its site, and its Si atom bonds to a surface Si atom that is three or more bonds from its site; the group's H moves to a surface Si atom that is three or more bonds from its site, and its Si atom bonds to a surface Si atom that is bonded to its site; the group's H moves to a surface Si atom that is three or more bonds from its site, and its Si atom bonds to a surface Ge atom that is two bonds from its site; and 2 more. 3 of the lowest paths were then tried in DFT. The record gives one that runs downhill from the gas if there is one, and otherwise the lowest, preferring those without side reactions. Each saddle has a negative curvature in DFT, and was followed down on both sides. A lower path, or another reaction altogether, may exist.", "zero_point_terms": "They are harmonic, from the vibrations of 13 atoms at and around the reacting bonds, with all the others held. Each is for r²SCAN+rVV10's own states, and needn't suit a method whose value is between others.", "warnings": "The optimiser's points go through the program's interface for dynamics, which can warn of a trajectory's energy whenever the search jumps to an unrelated structure. A real change of electronic state at a given structure shows against its single point, and is then listed as a doubt."}, "known_errors": ["This sort of step missed our check against measurements. Against a barrier that we estimated from the measured lifetime of SiH₃ on Si(001) and an assumed prefactor, with zero-point terms added and the lowest of our mechanisms, r²SCAN+rVV10 was 0.34 eV too low (36% of its size). On the same structures the error was 0.34 eV (37%) in HSE06-D3(BJ), 0.53 eV (56%) in rev-vdW-DF2, 0.40 eV (43%) in RPBE.", "In 94 random steps of this kind, a second search with two to four times the tries found a path more than 0.1 eV lower, or one with no barrier, in 6, where barriers averaged 1.0 eV. Six slower ones hadn't ended, and neither search can find a mechanism that wasn't among its routes.", "On our structures, mostly of non-metals, VASP's single points repeated 133 of r²SCAN+rVV10's barriers to 0.008 eV on average (1% of their mean size), and 159 reaction energies to 0.012 eV (1%). A finer k-mesh moved such values by under 0.01 eV on average (under 1%), and by 0.17 eV at most.", "Energies are electronic ones, extrapolated to no smearing, with no zero-point, thermal or entropy terms and no spin–orbit coupling. They hold for this slab and coverage, and the slab's size wasn't varied for this case."], "doubts": ["Some of these results are doubtful; see the notes after them."], "reacting_bonds": {"site_and_mechanism": "the group's H moves to a surface Si atom that is three or more bonds from its site, and its Si atom bonds to a surface Ge atom that is two bonds from its site", "bonds_to_form": ["H149–Si10", "Si146–Ge7"], "bonds_to_break": ["Si146–H149"]}, "outcome": "Two saddles were found on the path.", "values": [{"quantity": "barrier", "definition": "The energy of saddle 1 less that of the surface before the step. It's the path's largest rise from a minimum to a later saddle. The path itself starts 0.26 eV above the latter, and no barrier between those two was calculated.", "eV": {"r²SCAN+rVV10": 0.99, "HSE06-D3(BJ)": 1.13, "rev-vdW-DF2": 1.12, "RPBE": 1.09}, "agreement": "The slab's 3 methods with dispersion span 0.14 eV, or 14% of r²SCAN+rVV10's value.", "zero_point_term_to_add_eV": {"r²SCAN+rVV10": -0.11}}, {"quantity": "reverse barrier", "definition": "The energy of saddle 1 less that of the path's end. It's the largest such rise on the way back from the path's end.", "eV": {"r²SCAN+rVV10": 1.37, "HSE06-D3(BJ)": 1.37, "rev-vdW-DF2": 1.1, "RPBE": 1.03}, "agreement": "The slab's 3 methods with dispersion span 0.27 eV, or 20% of r²SCAN+rVV10's value.", "zero_point_term_to_add_eV": {"r²SCAN+rVV10": -0.11}}, {"quantity": "reaction energy", "definition": "The energy of the path's end less that of the surface before the step. It's negative where the step releases energy. The product is the minimum in which this path ends, and may not be the lowest.", "eV": {"r²SCAN+rVV10": -0.37, "HSE06-D3(BJ)": -0.23, "rev-vdW-DF2": 0.01, "RPBE": 0.06}, "agreement": "The slab's 3 methods with dispersion lie on both sides of zero, and span 0.38 eV, or 103% of r²SCAN+rVV10's value. RPBE, without dispersion, has the opposite sign to r²SCAN+rVV10.", "zero_point_term_to_add_eV": {"r²SCAN+rVV10": 0.01}}, {"quantity": "reaction energy to the lowest product found", "definition": "The same equation's energy, to the lowest product of a separate search over sites and conformers, which was built by rule and relaxed by DFT. No path to that product was calculated. This case's series take this value. Its route or site, before it relaxed: the group's Si atom bridges to a Si atom of the next dimer along the row, and what it loses takes that dimer's other atom. In it Si15 is bonded to Si27, Si146, Si16 and Si31; Si16 is bonded to H148, Si28, Si32 and Si15; Si146 is bonded to H149, Cl147, Si15 and Si11; H148 is bonded to Si16. Its total moment in r²SCAN+rVV10 is 0.0 μB, unlike that of the path's end.", "eV": {"r²SCAN+rVV10": -0.9, "HSE06-D3(BJ)": -0.8, "rev-vdW-DF2": -0.76, "RPBE": -0.84}, "agreement": "The slab's 3 methods with dispersion agree on the sign, and span 0.14 eV, or 16% of r²SCAN+rVV10's value. RPBE, without dispersion, has the same sign as r²SCAN+rVV10."}], "rate_constants": {"about": "log₁₀ of rates in s⁻¹ over one saddle at one site, by harmonic transition-state theory. Each takes its method's energies, and r²SCAN+rVV10's quantum vibrations of the atoms that the zero-point terms cover, with those under 50 cm⁻¹ raised to that. The spread is that of the methods with dispersion. It isn't the whole error, since tunnelling, other paths, anharmonic motion and the other atoms' entropy are left out. None is given where a barrier is too low for the theory, or from a molecule that the method binds by under 3kT. They haven't been checked against measurements, and aren't rates of growth or etching.", "tables": [{"of": "From the surface before the step over saddle 1.", "rates": [{"celsius": 400, "log10_per_second": {"r²SCAN+rVV10": 6.0, "HSE06-D3(BJ)": 5.0, "rev-vdW-DF2": 5.1, "RPBE": 5.3}, "spread_in_decades": 1.0}, {"celsius": 600, "log10_per_second": {"r²SCAN+rVV10": 7.6, "HSE06-D3(BJ)": 6.8, "rev-vdW-DF2": 6.9, "RPBE": 7.1}, "spread_in_decades": 0.8}, {"celsius": 800, "log10_per_second": {"r²SCAN+rVV10": 8.6, "HSE06-D3(BJ)": 8.0, "rev-vdW-DF2": 8.0, "RPBE": 8.2}, "spread_in_decades": 0.6}, {"celsius": 1000, "log10_per_second": {"r²SCAN+rVV10": 9.3, "HSE06-D3(BJ)": 8.8, "rev-vdW-DF2": 8.8, "RPBE": 9.0}, "spread_in_decades": 0.5}]}, {"of": "Backwards from the path's end over saddle 1.", "rates": [{"celsius": 400, "log10_per_second": {"r²SCAN+rVV10": 4.1, "HSE06-D3(BJ)": 4.1, "rev-vdW-DF2": 6.1, "RPBE": 6.7}, "spread_in_decades": 2.0}, {"celsius": 600, "log10_per_second": {"r²SCAN+rVV10": 6.4, "HSE06-D3(BJ)": 6.4, "rev-vdW-DF2": 7.9, "RPBE": 8.3}, "spread_in_decades": 1.5}, {"celsius": 800, "log10_per_second": {"r²SCAN+rVV10": 7.8, "HSE06-D3(BJ)": 7.8, "rev-vdW-DF2": 9.0, "RPBE": 9.4}, "spread_in_decades": 1.2}, {"celsius": 1000, "log10_per_second": {"r²SCAN+rVV10": 8.8, "HSE06-D3(BJ)": 8.8, "rev-vdW-DF2": 9.8, "RPBE": 10.1}, "spread_in_decades": 1.0}]}]}, "notes": ["The search met a form of the surface 0.14 eV below the one that it began from, and energies count from the lower. A state that doesn't share that form may be too high by about as much.", "Where two minima follow each other on the path, the saddle between them wasn't located. They can differ in conformation or in bonding.", "HSE06-D3(BJ)'s values are less sure, since the program warned of the surface before the step, saddle 1, saddle 2 and the path's end (dispersion reference change)."], "states": {"about": "All of these are r²SCAN+rVV10's, unless a key names another method. An atom's number is its place in the cell, and a bonded neighbour is any atom within about 1.3 times the sum of the covalent radii, which at a saddle can be a mere contact. Energies count from the surface before the step, with any arriving gas far away. An imaginary wavenumber is from DFT's curvature along a direction that the optimiser's model gave, so its size is a lower limit. Stiff vibrations are the harmonic ones above 1300 cm⁻¹, of the atoms around the reacting bonds alone. Bader's charges are left out where their basins were doubtful, and on a slab with covalent bonds between like atoms, where their signs can mislead. Löwdin's are on another scale, and are too positive by the electrons that their orbitals miss, as their mean shows. Atoms' moments are Hirshfeld's. A slab's gap and edges are those of the whole thin slab at its k-points, surface states and underside included, so they aren't the material's own. Those points omit Γ, so they can overstate even the slab's gap, and serve only to compare states. The dipole is the whole cell's, and is positive where its positive end is on top.", "in_order": [{"state": "the surface before the step", "is": "a minimum", "energy_eV": 0.0, "lengths_Å": {"H149–Si10": 6.08, "Si146–Ge7": 4.26, "Si146–H149": 1.48}, "stiff_vibrations_per_cm": [2222, 2235], "bonded_neighbours_Å": {"Ge7": "Si8 2.43, Si19 2.46, Si23 2.47", "Si10": "Si22 2.33, Si26 2.33, Si9 2.35", "Si146": "H149 1.48, H148 1.48, Cl147 2.08, Si11 2.33", "H149": "Si146 1.48"}, "loewdin_charges_e": {"Ge7": -0.17, "Si10": 0.26, "Si146": 0.64, "H149": -0.06, "mean of all atoms": 0.04}, "gap_eV": {"r²SCAN+rVV10": 0.69, "HSE06-D3(BJ)": 1.07}, "band_edges_from_the_vacuum_eV": {"r²SCAN+rVV10": {"highest_filled": -5.37, "lowest_empty": -4.68}, "HSE06-D3(BJ)": {"highest_filled": -5.55, "lowest_empty": -4.48}}, "dipole_e_Å": -0.34}, {"state": "the path's start", "is": "a minimum", "energy_eV": 0.26, "lengths_Å": {"H149–Si10": 3.84, "Si146–Ge7": 4.53, "Si146–H149": 1.49}}, {"state": "saddle 1", "is": "a saddle", "energy_eV": 0.99, "lengths_Å": {"H149–Si10": 1.66, "Si146–Ge7": 4.47, "Si146–H149": 1.97}, "angles_deg": {"Si146–H149–Si10": 157, "H149–Si146–Ge7": 108}, "imaginary_wavenumber_per_cm": 826, "stiff_vibrations_per_cm": [2178], "bonded_neighbours_Å": {"Ge7": "Si8 2.42, Si19 2.46, Si23 2.48", "Si10": "H149 1.66, Si26 2.34, Si22 2.35, Si9 2.42", "Si146": "H148 1.49, Cl147 2.06, Si11 2.36", "H149": "Si10 1.66"}, "loewdin_charges_e": {"Ge7": -0.16, "Si10": 0.15, "Si146": 0.55, "H149": -0.08, "mean of all atoms": 0.04}, "moments_muB": {"cell": -2.0, "Si9": -0.63, "Si146": -0.34, "Si10": -0.24}, "gap_eV": {"r²SCAN+rVV10": 0.56, "HSE06-D3(BJ)": 0.9}, "dipole_e_Å": -0.34}, {"state": "intermediate 1", "is": "a minimum", "energy_eV": 0.59, "lengths_Å": {"H149–Si10": 1.49, "Si146–Ge7": 4.52, "Si146–H149": 3.7}}, {"state": "intermediate 2", "is": "a minimum", "energy_eV": 0.58, "lengths_Å": {"H149–Si10": 1.49, "Si146–Ge7": 4.21, "Si146–H149": 4.06}}, {"state": "saddle 2", "is": "a saddle", "energy_eV": 0.76, "lengths_Å": {"H149–Si10": 1.49, "Si146–Ge7": 3.87, "Si146–H149": 4.24}, "angles_deg": {"Si146–H149–Si10": 120, "H149–Si146–Ge7": 98}, "imaginary_wavenumber_per_cm": 380, "stiff_vibrations_per_cm": [2195, 2251], "bonded_neighbours_Å": {"Ge7": "Si8 2.43, Si23 2.47, Si19 2.47", "Si10": "H149 1.49, Si26 2.36, Si22 2.36, Si9 2.38", "Si146": "H148 1.48, Cl147 2.06, Si11 2.28", "H149": "Si10 1.49"}, "loewdin_charges_e": {"Ge7": -0.17, "Si10": 0.19, "Si146": 0.45, "H149": -0.03, "mean of all atoms": 0.04}, "moments_muB": {"cell": 0.0, "Si146": 0.62, "Si9": -0.57}, "gap_eV": {"r²SCAN+rVV10": 0.28, "HSE06-D3(BJ)": 0.62}, "dipole_e_Å": -0.29}, {"state": "the path's end", "is": "a minimum", "energy_eV": -0.37, "lengths_Å": {"H149–Si10": 1.49, "Si146–Ge7": 2.45, "Si146–H149": 4.65}, "stiff_vibrations_per_cm": [2174, 2191], "bonded_neighbours_Å": {"Ge7": "Si23 2.40, Si8 2.43, Si146 2.45, Si19 2.45", "Si10": "H149 1.49, Si26 2.36, Si22 2.36, Si9 2.38", "Si146": "H148 1.49, Cl147 2.07, Si11 2.42, Ge7 2.45", "H149": "Si10 1.49"}, "loewdin_charges_e": {"Ge7": -0.1, "Si10": 0.19, "Si146": 0.59, "H149": -0.04, "mean of all atoms": 0.04}, "moments_muB": {"cell": -2.0, "Si8": -0.58, "Si9": -0.58}, "gap_eV": {"r²SCAN+rVV10": 0.6, "HSE06-D3(BJ)": 0.94}, "dipole_e_Å": -0.26}]}, "structures": {"about": "Positions in Å of the reacting groups and the atoms that hold them, with the vacuum along +z. The slab is periodic in its plane, so two bonded atoms may be printed a cell apart. The minima and saddles are r²SCAN+rVV10's.", "the path's start": "Ge7 8.22 3.84 15.40; Si8 10.49 3.80 14.57; Si9 0.70 7.69 14.82; Si10 3.00 7.69 14.89; Si11 8.33 7.70 14.96; Si19 7.78 2.02 13.81; Si22 3.75 5.78 13.76; Si23 7.79 5.70 13.82; Si26 3.75 9.60 13.77; Si146 7.53 7.97 17.15; Cl147 7.71 6.24 18.26; H148 8.27 9.04 17.85; H149 6.09 8.32 17.09", "saddle 1": "Ge7 8.20 3.86 15.37; Si8 10.48 3.81 14.56; Si9 0.80 7.69 14.96; Si10 3.22 7.70 14.96; Si11 8.13 7.68 14.95; Si19 7.77 2.02 13.81; Si22 3.76 5.79 13.71; Si23 7.77 5.69 13.76; Si26 3.75 9.60 13.69; Si146 6.40 7.77 16.55; Cl147 6.26 6.14 17.80; H148 6.34 9.00 17.39; H149 4.51 7.74 16.01", "saddle 2": "Ge7 8.23 3.89 15.40; Si8 10.51 3.80 14.56; Si9 0.65 7.69 14.88; Si10 3.03 7.70 15.00; Si11 8.35 7.67 14.94; Si19 7.77 2.03 13.84; Si22 3.74 5.81 13.77; Si23 7.79 5.69 13.78; Si26 3.73 9.58 13.76; Si146 7.72 7.32 17.10; Cl147 5.96 6.32 17.44; H148 8.42 7.60 18.37; H149 3.55 7.72 16.39", "the path's end": "Ge7 8.45 4.06 15.04; Si8 10.87 3.88 14.91; Si9 0.66 7.69 14.89; Si10 3.04 7.70 15.00; Si11 8.37 7.51 14.98; Si19 7.75 2.01 13.89; Si22 3.76 5.81 13.77; Si23 7.85 5.79 13.48; Si26 3.73 9.58 13.76; Si146 7.81 5.83 16.61; Cl147 5.76 5.75 16.90; H148 8.40 5.85 17.98; H149 3.56 7.72 16.39"}, "notes_on_the_results": {"doubts": ["In at least one state a bare dimer is flat, with opposed spins, where the clean face's are buckled. ", "The program warned of the lowest product in HSE06-D3(BJ) (dispersion reference change).", "The total spin changes between the path's start and saddle 1. The crossing between the spin states wasn't calculated, and may lie higher or slow the step.", "The total spin changes between saddle 1 and intermediate 1. The crossing between the spin states wasn't calculated, and may lie higher or slow the step.", "The total spin changes between saddle 2 and the path's end. The crossing between the spin states wasn't calculated, and may lie higher or slow the step.", "The single point of saddle 1 has a force of 0.14 eV/Å, where the run that made its structure had 0.03."]}, "run_times": ["relaxations with the learned potential PET-MAD and D3(BJ) (149 atoms): 86 s on 8 vCPUs (AMD EPYC).", "r²SCAN+rVV10 relaxation in our DFT code, with the learned potential PET-MAD choosing the steps, 24 runs (149 atoms): 72 to 1,078 s each on 16 vCPUs (AMD EPYC, Intel Xeon).", "r²SCAN+rVV10 single point in our DFT code, with a search for lower electronic states, 37 runs (149 atoms): 133 to 784 s each on 16 vCPUs (AMD EPYC, Intel Xeon).", "search for the step's paths with the learned potential PET-MAD and D3(BJ) (149 atoms): 3,507 s on 16 vCPUs (Intel Xeon).", "r²SCAN+rVV10 search for saddles and their ends in our DFT code, with the learned potential PET-MAD choosing the steps, 2 runs (149 atoms): 9,174 to 11,432 s each on 16 vCPUs (AMD EPYC).", "rev-vdW-DF2 single point in our DFT code, with a search for lower electronic states, 2 runs (149 atoms): 83 to 109 s each on 16 vCPUs (AMD EPYC, Intel Xeon).", "RPBE single point in our DFT code, with a search for lower electronic states, 2 runs (149 atoms): 54 to 127 s each on 16 vCPUs (AMD EPYC, Intel Xeon).", "HSE06-D3(BJ) single point in our DFT code, with a search for lower electronic states, 2 runs (149 atoms): 23 to 25 s each on one H100.", "rev-vdW-DF2 single points on 3 structures in our DFT code, with a search for lower electronic states (149 atoms): 733 s on 16 vCPUs (AMD EPYC).", "RPBE single points on 3 structures in our DFT code, with a search for lower electronic states (149 atoms): 548 s on 16 vCPUs (AMD EPYC).", "HSE06-D3(BJ) single points on 3 structures in our DFT code, with a search for lower electronic states (149 atoms): 79 s on one H200.", "r²SCAN+rVV10 force constants by finite differences in our DFT code, 4 runs (149 atoms): 968 to 6,765 s each on 16 vCPUs (AMD EPYC).", "search for the lowest product with the learned potential PET-MAD and D3(BJ) (149 atoms): 869 s on 16 vCPUs (AMD EPYC)."]}